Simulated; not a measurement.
{"formula": "YMgAlS4", "space_group": "Imma", "property": "lattice thermal conductivity", "of": {"temperature_K": 300}, "method": {"name": "the phonons' Boltzmann equation with three-phonon, four-phonon and isotope scattering, and wave-like tunnelling between branches, on forces from r²SCAN", "program": "The DFT code, phono3py 4.13 and FourPhonon 1.3, with our own scripts for the force constants", "known_error": "In our test of r²SCAN near 300 K on 44 crystals that are bonded in three dimensions, it lay typically 13% above single crystals' measured values and 50% above polycrystals', and one in ten was off by a factor of 2."}, "notes": ["The crystal is taken as perfectly ordered, and any mixing of its elements on one kind of site, as in a solid solution, would usually lower the conductivity, and greatly if their masses differ widely.", "The conductivity is a mean over directions, for the perfect lattice as it is at 0 K, whether or not that survives to this temperature.", "The force constants were fitted to the forces in 100 randomly displaced supercells, with Born charges found by perturbation theory with r²SCAN.", "The strongest bonds set the cubic forces' share, which says little of a loosely held atom.", "The carriers' medians are weighted by the heat that each mode carries, and that of the free path needn't be the product of the other two. These medians follow whichever modes still carry the heat, so more scattering can raise them.", "Branches are counted from the lowest at each wavevector.", "The phonons' mesh has 490 wavevectors, and a listed mode's share of the heat is that of all its equivalent wavevectors together. The modes nearest Γ also stand for the longer waves that the mesh misses, so their shares, and those of the lowest frequencies, depend on the mesh.", "Tunnelling between branches is in the conductivity, and is left out of the shares of the heat and of the medians.", "An element's sites are numbered in the order in which the structure lists them.", "Wavevectors q are in the reciprocal axes of the conventional cell.", "The remaining notes are on the crystal's structure and ground state.", "The gap in r²SCAN is typically 20 to 30% too narrow, by our tests."], "values": {"conductivity_W_per_m_K": 6.6, "conductivity_by_axis_W_per_m_K": {"a": 6.7, "b": 7.1, "c": 6.0}, "isotopically_pure_conductivity_W_per_m_K": 6.6, "conductivity_in_100_nm_grains_W_per_m_K": 3.5, "conductivity_by_axis_within_one_100_nm_grain_W_per_m_K": {"a": 3.3, "b": 4.0, "c": 3.1}, "frequency_below_which_heat_is_carried_in_100_nm_grains_cm-1": {"50%": 70, "90%": 196}, "percent_of_heat_by_the_lowest_three_branches_in_100_nm_grains": 61, "lattice_thermal_diffusivity_mm2_per_s": 3.8, "isochoric_heat_capacity_MJ_per_m3_K": 1.72, "heat_carriers": {"median_free_path_nm": 100, "median_speed_km_per_s": 3.3, "median_lifetime_ps": 28, "percent_of_heat_capacity_that_carries_half_the_heat": 0.45}, "frequency_below_which_heat_is_carried_cm-1": {"50%": 50, "90%": 143}, "percent_of_heat_by_frequency_cm-1": {"0 to 40": 28, "40 to 60": 34, "60 to 80": 14, "80 to 100": 8, "100 to 120": 3, "120 to 140": 2, "140 to 160": 2, "160 to 180": 2, "180 to 200": 2, "over 200": 5}, "percent_of_heat_by_branch": {"1": 20, "2": 37, "3": 22, "4": 2, "5": 5, "6": 2, "7 to 42": 13}, "modes_that_carry_the_most_heat": [{"branch": 3, "at": "q = (1/7, 0, 0)", "equivalent_wavevectors": 2, "frequency_cm-1": 42, "speed_km_per_s": 6.4, "lifetime_ps": 67, "percent_of_heat": 4.5}, {"branch": 2, "at": "q = (1/7, 1/7, 0)", "equivalent_wavevectors": 4, "frequency_cm-1": 34, "speed_km_per_s": 3.6, "lifetime_ps": 120, "percent_of_heat": 4.5}, {"branch": 2, "at": "q = (1/7, 1/7, 1/5)", "equivalent_wavevectors": 8, "frequency_cm-1": 41, "speed_km_per_s": 3.5, "lifetime_ps": 69, "percent_of_heat": 4.4}, {"branch": 2, "at": "q = (1/7, 0, 0)", "equivalent_wavevectors": 2, "frequency_cm-1": 24, "speed_km_per_s": 3.7, "lifetime_ps": 160, "percent_of_heat": 3.5}, {"branch": 2, "at": "q = (0, 0, 1/5)", "equivalent_wavevectors": 2, "frequency_cm-1": 24, "speed_km_per_s": 3.6, "lifetime_ps": 160, "percent_of_heat": 3.4}, {"branch": 3, "at": "q = (0, 1/7, 0)", "equivalent_wavevectors": 2, "frequency_cm-1": 42, "speed_km_per_s": 6.5, "lifetime_ps": 48, "percent_of_heat": 3.4}, {"branch": 3, "at": "q = (1/7, 0, 1/5)", "equivalent_wavevectors": 4, "frequency_cm-1": 59, "speed_km_per_s": 6.3, "lifetime_ps": 28, "percent_of_heat": 3.2}, {"branch": 3, "at": "q = (0, 1/7, 1/5)", "equivalent_wavevectors": 4, "frequency_cm-1": 58, "speed_km_per_s": 6.1, "lifetime_ps": 29, "percent_of_heat": 3.0}], "heat_capacity_weighted_anharmonic_linewidth_percent_of_frequency": 1.8, "cubic_forces_at_classical_thermal_displacements_percent_of_harmonic": 18, "four_phonon_percent_of_heat_carrying_phonons_scattering": 7, "tunnelling_percent_of_conductivity": 5}, "structure": {"cell": {"a": 7.511, "b": 7.547, "c": 10.607}, "sites": [["Y", "4a", 0, 0, 0], ["Mg", "4c", 0.25, 0.25, 0.25], ["Al", "4e", 0, 0.25, 0.6297], ["S", "8h", 0, 0.0063, 0.2549], ["S", "8i", 0.2427, 0.25, 0.4975]], "relaxed_in": "r²SCAN", "starting_structure": "a calculated one from the Alexandria database"}, "ground_state": {"method": "r²SCAN", "program": "dft", "energy_above_hull_meV_per_atom": 63, "magnetic_order": "none"}, "notes_on_the_results": {"notes": ["The conductivity would be 8% higher without four-phonon scattering, and unchanged in the relaxation-time approximation.", "Our own correction for the longest sound waves, which phono3py's mesh samples poorly, gives 17% of the conductivity.", "The grains' walls are taken to scatter every phonon. The conductivity in grains includes 0.34 W/(m K) of tunnelling, which was calculated again with the walls' scattering added to the modes' widths. The values by axis within one grain include tunnelling.", "Tunnelling isn't calculated again for the mean values without four-phonon scattering and with one isotope of each element, but is held at 0.33 W/(m K).", "By the fitted force constants, the lowest optical mode at Γ is 72 cm⁻¹, with 68% of its kinetic energy on Y and 24% on S (20% on S2); and the lowest mode of the waves that double the cell, at q = (1/2, 0, 1/2), is 61 cm⁻¹, with 69% of its kinetic energy on Y and 29% on S (23% on S2). A mode can be low because its atoms are heavy, so these shares needn't show which atom is held most loosely.", "A separate calculation of its harmonic spectrum, by frozen waves, found no imaginary mode at its own wavevectors."]}, "run_times": {"this_property": ["Drawing of randomly displaced supercells: 1 s on 4 vCPUs (AMD EPYC).", "r²SCAN single point, 104 runs: from 5 s (42 atoms, 9 k-points) to 23 s (70 atoms, 2×2×2 k-mesh) on 16 vCPUs, summing to 23 min.", "r²SCAN DFPT permittivity and Born charges with their ground state (14 atoms, 48 k-points, further k-points of its own for the field's response): 21 s on 16 vCPUs (AMD EPYC).", "phono3py and FourPhonon, phonon Boltzmann transport with three-phonon scattering and randomly sampled four-phonon processes, after a fit of force constants to given forces (14 atoms, 490 three-phonon q-points): 3.9 min on 16 vCPUs (Intel Xeon).", "Together these used 7.2 vCPU-hours."]}}